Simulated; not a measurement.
{"material": "amorphous SiO₂/largely crystalline HfO₂ with an oxide layer of 50% Mg and 50% Nb", "family": "dipole layers between amorphous silica and largely crystalline hafnia", "design": {"dopant": "Nb", "codopant": "Mg", "share": 50}, "added_cations_1e14_per_cm2": {"Mg": 3.63, "Nb": 3.63}, "method": "Learned potentials made this structure. NEP89 quenched the two films, and PET-MAD relaxed them, and then, with every mass set to 25 u, melted the middle of the stack at 5000 K, held it at 3200 K for 4.5 ps, cooled it to 1400 K in 9 ps and then to 100 K, and relaxed it. r²SCAN at 500 eV (PAW, Γ point, dipole correction) then relaxed it for up to 12 steps, towards 0.12 eV/Å. Atoms tagged 0 stayed where the potentials put them, and those tagged 2 moved as one body. The undoped stacks' and crystalline oxides' values were calculated beforehand in the DFT code, with the same PAW files. A threshold shift is the vacuum step of a blank, which is the same stack with a layer of HfO₂, less this stack's.", "check_against_measurements": "This method missed its check: for six elements, differences between mean shifts were 0.32 V off, where 0.25 was allowed and predicting no change gives 0.44. That supports a large change's direction, and not its size. The other quantities are unchecked. No measured shift was compared for Nb.", "limits": "There is no silicon channel, gate metal or fixed charge, and the layer was put at the interface by hand. The potentials have no explicit long-range electrostatics. PET-MAD's energies favour large dipoles more than r²SCAN's do, so it probably exaggerates differences between layers. The slab's free faces can set its gap. The melt's height is fixed by an assumed volume for each oxide, which the added thickness mostly repeats.", "note": "This is one small glass. Its step scatters from glass to glass by 0.6 to 1.2 V, depending on the layer, so only the mean of many is a prediction. A state's shares are as the DFT code divides it among the atoms, and another division would give other shares.", "zero_of_the_shifts": "The blank only adds HfO₂ to HfO₂, which should shift nothing, yet its vacuum step lies 0.26 ± 0.05 V from that of the stack with no layer, for an unknown cause. So the zero of these shifts is unsure by about that much, and those from the blank were mostly more negative than the measured ones. This layer's mean shift is negative from the blank and positive from the stack with no layer, so the calculation doesn't show which way it moves a threshold.", "threshold_shift_of_all_cells_V": {"mean": -0.062, "standard_error": 0.082, "cells": 128, "mean_from_the_stack_with_no_layer": 0.203}, "r2SCAN": {"vacuum_step_hafnia_less_silica_eV": -2.434, "slab_gap_eV": 2.743, "highest_filled_state_shares": {"O": 0.95, "Si": 0.02, "Hf": 0.02, "Mg": 0.01, "Nb": 0.0}, "lowest_empty_state_shares": {"O": 0.33, "Si": 0.0, "Hf": 0.09, "Mg": 0.0, "Nb": 0.58}, "threshold_shift_V": 1.55, "largest_force_left_eV_per_angstrom": 0.11, "dopants": {"Mg": {"effective_coordination_number": 4.22, "oxygen_bond_angstrom": 1.98, "share_of_its_oxygens_on_Si": 0.46, "share_of_its_oxygens_on_Hf": 0.46}, "Nb": {"effective_coordination_number": 4.46, "oxygen_bond_angstrom": 1.902, "share_of_its_oxygens_on_Si": 0.06, "share_of_its_oxygens_on_Hf": 0.78}}, "Si_O_Si_bridges": 44, "oxygens_on_one_Si": 8, "O_O_bonds": 0}, "structure_from_the_learned_potentials": {"cell_angstrom": [10.5, 10.5, 29.0], "elements": "O Si O O O O Si O O O Si O O Si O O Si Si Si O O Si O O O Si Si O Si O O O Si O O Si Si O O Si O Si O Si O O O O Si Si O O Si O O Si O O Si O O O O O O O Si O O O Si O O O Hf O O O O O Hf O O Hf O O Hf O O O Hf O O O Hf O O O Hf O Hf O O O O O O O O O O O Hf O O Hf Hf Hf O O Hf O O Hf Hf Hf Hf Hf Hf Hf O O O Hf Hf Hf O O O O O O Hf O O Mg O O Nb O Mg Nb O O O O Nb Nb Mg O O O O O Mg O", "tags": "0100100010110011011101001011001101001001100010000001001000010111011011111122122211121122122121122121112221121222221121222221212221111111211112121111111111111111111111", "positions_angstrom": [[7.891, 5.193, 6.462], [9.358, 1.78, 10.504], [6.822, 0.282, 8.192], [1.609, 0.13, 8.143], [4.141, 2.688, 9.941], [0.536, 1.276, 6.021], [8.693, 3.921, 7.126], [8.406, 7.182, 8.164], [3.533, 9.231, 11.96], [0.491, 7.145, 8.056], [8.903, 4.65, 10.237], [7.825, 1.747, 10.002], [2.058, 3.404, 5.512], [9.74, 7.282, 9.102], [9.695, 6.098, 10.249], [7.032, 8.754, 9.981], [4.563, 2.6, 8.401], [2.392, 8.121, 11.63], [9.81, 5.465, 14.576], [7.351, 4.804, 10.607], [5.439, 8.671, 7.895], [9.97, 9.369, 11.245], [3.94, 5.146, 5.374], [1.858, 6.798, 5.783], [2.602, 4.771, 9.864], [4.308, 0.776, 6.072], [6.034, 5.57, 11.124], [1.776, 2.055, 10.357], [6.03, 9.64, 9.046], [7.02, 7.79, 5.989], [6.208, 9.373, 12.398], [4.777, 0.835, 12.959], [7.302, 1.797, 8.458], [9.84, 8.77, 9.734], [4.41, 7.724, 5.628], [0.564, 7.515, 6.46], [7.209, 8.421, 11.562], [9.622, 7.086, 5.832], [4.414, 2.258, 5.324], [2.816, 3.323, 10.649], [9.732, 0.493, 11.445], [1.221, 1.483, 8.945], [6.127, 2.892, 8.499], [3.434, 6.524, 6.11], [1.543, 1.889, 14.69], [3.928, 3.719, 7.446], [5.436, 10.142, 5.715], [4.317, 1.161, 7.664], [8.194, 6.815, 6.583], [3.628, 3.622, 5.857], [8.135, 2.38, 7.174], [2.369, 7.076, 12.841], [0.884, 2.815, 6.442], [3.536, 6.479, 7.719], [10.127, 1.414, 9.127], [1.424, 10.497, 6.521], [8.848, 4.271, 8.687], [2.868, 0.084, 5.784], [5.616, 8.594, 6.279], [9.27, 4.54, 15.86], [0.703, 9.109, 6.202], [6.659, 6.924, 11.842], [3.071, 3.391, 12.218], [5.078, 10.349, 10.21], [10.112, 3.799, 6.353], [5.497, 4.795, 12.417], [3.428, 6.128, 9.373], [1.507, 2.741, 7.958], [4.965, 5.927, 9.949], [0.968, 8.946, 11.675], [4.869, 10.12, 11.844], [2.744, 7.389, 10.19], [10.007, 6.116, 20.091], [10.483, 10.339, 16.384], [10.034, 0.641, 22.147], [8.286, 10.024, 21.86], [10.102, 0.895, 19.987], [6.534, 9.702, 23.672], [8.285, 7.301, 21.668], [8.282, 2.051, 21.661], [1.902, 6.521, 14.667], [1.684, 9.054, 18.657], [9.944, 3.463, 19.563], [4.783, 8.555, 23.249], [0.934, 5.981, 17.892], [6.547, 3.388, 19.791], [1.283, 8.557, 23.253], [1.283, 4.778, 21.863], [6.501, 1.446, 16.129], [4.783, 10.025, 21.858], [8.283, 3.302, 23.247], [3.148, 7.802, 15.791], [8.284, 4.776, 21.86], [3.025, 5.01, 15.17], [4.831, 0.827, 15.125], [3.035, 2.01, 23.616], [3.038, 7.261, 23.625], [8.737, 8.654, 12.046], [6.534, 5.89, 22.152], [3.066, 0.831, 19.953], [8.268, 7.215, 19.572], [5.245, 6.488, 17.689], [4.781, 4.777, 21.861], [6.53, 7.262, 23.62], [6.533, 2.01, 23.614], [6.777, 8.575, 19.128], [4.325, 8.948, 18.44], [4.78, 7.302, 21.665], [0.7, 4.839, 13.947], [4.781, 2.051, 21.66], [10.03, 2.009, 23.619], [1.283, 10.026, 21.86], [3.033, 0.641, 22.146], [1.28, 7.304, 21.67], [9.778, 8.384, 19.022], [8.237, 2.152, 19.516], [8.285, 8.554, 23.251], [10.296, 10.14, 18.333], [3.032, 9.703, 23.673], [1.28, 2.053, 21.663], [4.782, 3.302, 23.246], [10.035, 9.701, 23.676], [10.031, 7.259, 23.629], [1.216, 2.458, 19.548], [10.033, 5.892, 22.154], [1.164, 7.169, 19.396], [1.282, 3.304, 23.249], [6.535, 0.639, 22.145], [3.032, 5.892, 22.153], [6.453, 10.321, 18.126], [5.787, 9.463, 16.253], [6.427, 4.451, 16.048], [6.558, 0.831, 19.972], [6.547, 4.68, 18.166], [4.878, 7.354, 19.538], [4.642, 2.493, 19.569], [6.533, 4.45, 23.674], [3.069, 6.563, 19.912], [4.764, 3.763, 17.983], [8.058, 3.269, 17.774], [4.778, 1.026, 18.126], [10.033, 4.449, 23.676], [9.917, 4.701, 17.807], [3.031, 4.45, 23.676], [0.002, 6.823, 15.216], [4.974, 2.965, 12.903], [9.596, 3.344, 10.996], [6.897, 2.885, 13.854], [3.078, 10.411, 18.151], [1.412, 1.025, 18.041], [4.397, 4.107, 16.105], [7.58, 2.947, 15.495], [9.26, 2.007, 15.312], [0.672, 3.148, 17.322], [5.7, 6.951, 14.838], [8.567, 5.598, 13.619], [4.923, 7.737, 16.213], [0.433, 1.664, 16.048], [6.707, 5.702, 13.75], [2.87, 3.425, 19.776], [3.295, 0.146, 16.285], [4.26, 2.628, 14.834], [8.352, 0.486, 18.142], [8.233, 5.955, 18.046], [2.224, 3.578, 13.974], [6.453, 6.078, 19.994]]}, "structure_after_r2SCAN": {"cell_angstrom": [10.5, 10.5, 29.0], "elements": "O Si O O O O Si O O O Si O O Si O O Si Si Si O O Si O O O Si Si O Si O O O Si O O Si Si O O Si O Si O Si O O O O Si Si O O Si O O Si O O Si O O O O O O O Si O O O Si O O O Hf O O O O O Hf O O Hf O O Hf O O O Hf O O O Hf O O O Hf O Hf O O O O O O O O O O O Hf O O Hf Hf Hf O O Hf O O Hf Hf Hf Hf Hf Hf Hf O O O Hf Hf Hf O O O O O O Hf O O Mg O O Nb O Mg Nb O O O O Nb Nb Mg O O O O O Mg O", "tags": "0100100010110011011101001011001101001001100010000001001000010111011011111122122211121122122121122121112221121222221121222221212221111111211112121111111111111111111111", "positions_angstrom": [[7.891, 5.193, 6.462], [9.335, 1.8, 10.509], [6.822, 0.282, 8.192], [1.609, 0.13, 8.143], [4.126, 2.734, 9.94], [0.536, 1.276, 6.021], [8.693, 3.921, 7.126], [8.406, 7.182, 8.164], [3.566, 9.079, 11.959], [0.491, 7.145, 8.056], [8.858, 4.678, 10.233], [7.807, 1.75, 10.003], [2.058, 3.404, 5.512], [9.74, 7.282, 9.102], [9.688, 6.107, 10.253], [7.057, 8.803, 9.982], [4.563, 2.6, 8.401], [2.326, 8.105, 11.569], [9.54, 5.408, 14.207], [7.294, 4.886, 10.507], [5.439, 8.671, 7.895], [9.948, 9.392, 11.239], [3.94, 5.146, 5.374], [1.858, 6.798, 5.783], [2.533, 4.8, 9.752], [4.308, 0.776, 6.072], [5.988, 5.637, 11.064], [1.776, 2.059, 10.344], [6.03, 9.64, 9.046], [7.02, 7.79, 5.989], [6.207, 9.471, 12.364], [4.589, 0.839, 12.786], [7.302, 1.797, 8.458], [9.83, 8.77, 9.737], [4.41, 7.724, 5.628], [0.564, 7.515, 6.46], [7.19, 8.463, 11.561], [9.622, 7.086, 5.832], [4.414, 2.258, 5.324], [2.753, 3.38, 10.55], [9.689, 0.508, 11.45], [1.221, 1.483, 8.945], [6.127, 2.892, 8.499], [3.434, 6.524, 6.11], [1.368, 1.866, 14.291], [3.928, 3.719, 7.446], [5.436, 10.142, 5.715], [4.317, 1.161, 7.664], [8.194, 6.815, 6.583], [3.628, 3.622, 5.857], [8.135, 2.38, 7.174], [2.177, 7.019, 12.726], [0.884, 2.815, 6.442], [3.536, 6.479, 7.719], [10.126, 1.429, 9.144], [1.424, 10.497, 6.521], [8.848, 4.271, 8.687], [2.868, 0.084, 5.784], [5.616, 8.594, 6.279], [9.016, 4.499, 15.512], [0.703, 9.109, 6.202], [6.561, 6.997, 11.799], [2.973, 3.512, 12.106], [5.004, 10.312, 10.155], [10.112, 3.799, 6.353], [5.4, 4.814, 12.299], [3.379, 6.161, 9.334], [1.507, 2.741, 7.958], [4.905, 5.988, 9.908], [0.972, 9.034, 11.647], [4.813, 10.072, 11.773], [2.654, 7.412, 10.121], [9.752, 6.086, 19.595], [10.256, 10.303, 15.928], [9.766, 0.636, 21.672], [8.019, 10.02, 21.385], [9.855, 0.884, 19.534], [6.267, 9.698, 23.197], [8.017, 7.297, 21.193], [8.014, 2.047, 21.186], [1.561, 6.533, 14.505], [1.416, 9.039, 18.214], [9.687, 3.46, 19.162], [4.516, 8.551, 22.774], [0.688, 6.024, 17.376], [6.318, 3.396, 19.365], [1.015, 8.553, 22.778], [1.015, 4.774, 21.388], [6.336, 1.459, 15.852], [4.515, 10.021, 21.382], [8.015, 3.298, 22.772], [2.778, 7.874, 15.559], [8.016, 4.772, 21.385], [2.717, 5.064, 15.005], [4.599, 0.909, 14.873], [2.767, 2.006, 23.141], [2.77, 7.257, 23.15], [8.726, 8.654, 12.051], [6.266, 5.886, 21.676], [2.813, 0.81, 19.487], [7.999, 7.242, 19.093], [4.962, 6.469, 17.249], [4.513, 4.773, 21.386], [6.262, 7.258, 23.145], [6.265, 2.006, 23.139], [6.534, 8.576, 18.602], [4.067, 8.928, 17.994], [4.512, 7.298, 21.19], [0.468, 4.807, 13.697], [4.513, 2.047, 21.185], [9.762, 2.004, 23.144], [1.015, 10.022, 21.385], [2.765, 0.636, 21.67], [1.012, 7.3, 21.195], [9.536, 8.378, 18.594], [8.001, 2.156, 19.066], [8.017, 8.55, 22.776], [10.028, 10.124, 17.871], [2.764, 9.699, 23.198], [1.012, 2.049, 21.188], [4.514, 3.298, 22.771], [9.767, 9.697, 23.201], [9.763, 7.255, 23.154], [0.963, 2.445, 19.074], [9.765, 5.888, 21.679], [0.899, 7.162, 18.922], [1.014, 3.3, 22.774], [6.267, 0.635, 21.67], [2.764, 5.888, 21.678], [6.221, 10.366, 17.635], [5.494, 9.514, 15.833], [6.243, 4.523, 15.579], [6.266, 0.846, 19.492], [6.328, 4.698, 17.746], [4.607, 7.334, 19.071], [4.415, 2.482, 19.091], [6.265, 4.446, 23.199], [2.8, 6.549, 19.453], [4.565, 3.776, 17.56], [7.824, 3.285, 17.356], [4.498, 1.035, 17.614], [9.765, 4.445, 23.201], [9.682, 4.708, 17.424], [2.764, 4.446, 23.201], [-0.406, 6.83, 14.808], [4.832, 2.971, 12.62], [9.536, 3.366, 11.005], [6.691, 2.74, 13.517], [2.799, 10.38, 17.707], [1.135, 1.004, 17.589], [4.214, 4.24, 15.73], [7.421, 2.928, 15.116], [9.082, 2.006, 14.876], [0.418, 3.136, 16.929], [5.308, 7.001, 14.473], [8.29, 5.381, 13.255], [4.576, 7.804, 15.849], [0.245, 1.628, 15.621], [6.479, 5.645, 13.728], [2.625, 3.397, 19.3], [2.968, 0.14, 15.868], [4.044, 2.704, 14.582], [8.129, 0.496, 17.709], [7.989, 5.975, 17.589], [2.052, 3.634, 13.768], [6.201, 6.08, 19.533]]}, "run_times": ["melt and quench of 2 cells with the learned potential PET-MAD, 64 runs (166 atoms): 3,460 to 5,289 s each on 4 vCPUs (AMD EPYC).", "r²SCAN relaxation, 128 runs (166 atoms): 103 to 1,461 s each on 16 vCPUs (AMD EPYC, Intel Xeon).", "HSE06 single point, 4 runs (166 atoms): 423 to 511 s each on 16 vCPUs (AMD EPYC)."]}